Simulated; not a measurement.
{"formula": "La2CoCuC", "space_group": "P4/mmm", "property": "relaxed structure and formation energy", "method": {"name": "r²SCAN", "program": "dft", "known_error": "On magnetic metals in our tests, it missed measured formation enthalpies by 0.08 eV per atom and volumes by 2% on average. Its competing phases and elements may have used any of our builds. Put on one zero, their energies agreed within 0.13 meV per atom in nine of ten, but about one magnetic run in fifty ended in another state."}, "notes": ["A learned potential took the relaxation's first steps, and DFT finished it. No distortion of lower symmetry was looked for, except any that an order of spins or orbitals brings, so the crystal may be unstable against one.", "The hull is built from a list of measured and predicted phases of these elements, in the same method. Most of those were relaxed by a learned potential and then loosely by DFT, which in a few left the potential's cell as it was.", "In our tests the cohesive energies of 22 transition metals missed by 0.4 eV per atom on average, and a compound carries its elements' errors in proportion.", "The states at the Fermi level are averaged over about 0.1 eV.", "Our list of phases has no other structure of this formula, so none was compared.", "r²SCAN puts the magnetic metals Cr, Fe and Co too low in energy beside many of their compounds, so one that has been made can seem unstable, most of all where that element is among its competing phases. In our tests, the formation energies of CoSb, Co₂P, Zr₂Co, HfCo₂, FeGe, FeSi and Cr₃Si lay about 0.1 to 0.2 eV per atom above measured ones, but those of Pt's alloys with Cr or Fe (CrPt₃, FePt, FePt₃ and Fe₃Pt) lay about as far below.", "r²SCAN can give a metal moments that are too large, or that the real one lacks, and can choose the wrong order."], "structure": {"cell": {"a": 5.324, "c": 3.617}, "sites": [["La", "2e", 0, 0.5, 0.5], ["Co", "1a", 0, 0, 0], ["Cu", "1c", 0.5, 0.5, 0], ["C", "1b", 0, 0, 0.5]], "relaxed_in": "r²SCAN", "before_relaxation": {"source": "a calculated one from the Alexandria database", "space_group": "P4/mmm", "cell": {"a": 5.298, "c": 3.635}, "sites": [["La", "2e", 0, 0.5, 0.5], ["Co", "1a", 0, 0, 0], ["Cu", "1c", 0.5, 0.5, 0], ["C", "1b", 0, 0, 0.5]]}}, "values": {"formation_energy_eV_per_atom": -0.175, "energy_above_hull_meV_per_atom": 30, "cohesive_energy_eV_per_atom": 4.99, "band_gap_eV": 0.0, "states_at_fermi_level_per_eV_per_atom": 0.44, "unenhanced_sommerfeld_coefficient_mJ_per_K2_per_mol_of_atoms": 1.04, "density_g_per_cm3": 6.68, "volume_Å3_per_atom": 20.5, "magnetic_order": "antiferromagnetic", "kind_of_order_is_decided_in_this_method": true, "net_moment_μB_per_formula_unit": 0.0, "dimensions_of_bonding": 3, "is_polar": false, "nearest_neighbours_Å": {"Co–C": 1.81, "La–C": 2.66, "La–Cu": 3.22}, "neighbours": {"La": "2 C at 2.66 Å (180° apart), 4 Co at 3.22 Å, 4 Cu at 3.22 Å and 6 La (2 at 3.62 and 4 at 3.76 Å)", "Co": "2 C at 1.81 Å (180° apart) and 8 La at 3.22 Å", "Cu": "8 La at 3.22 Å", "C": "2 Co at 1.81 Å (180° apart) and 4 La at 2.66 Å [CCo₂La₄ octahedron]"}, "shortest_distances_of_other_pairs_Å": {"Co–Co": 3.62, "Cu–Cu": 3.62, "Co–Cu": 3.76}, "lowest_mixture_of_other_formulas": [{"formula": "La3CoC4", "space_group": "C2/m", "share_of_atoms": 0.4, "formation_energy_eV_per_atom": -0.314, "structure_is_from": "OQMD"}, {"formula": "LaCo", "space_group": "P6_3/mmc", "share_of_atoms": 0.3, "formation_energy_eV_per_atom": -0.07, "structure_is_from": "our own calculations"}, {"formula": "LaCu2", "space_group": "P6/mmm", "share_of_atoms": 0.3, "formation_energy_eV_per_atom": -0.195, "structure_is_from": "the Materials Project"}], "energy_above_that_mixture_meV_per_atom": 30}, "notes_on_the_results": {"notes": ["The formation energy is relative to double hcp La, ferromagnetic fcc Co (lower in r²SCAN than its usual form), fcc Cu and graphite."]}, "run_times": {"relaxation_and_ground_state": ["The learned potential PET-OMat, first guess at the structure, which DFT may not use (5 atoms): 8 s on 4 vCPUs (AMD EPYC).", "r²SCAN single point, 12 runs: from 7 s (5 atoms, 300 k-points, light settings) to 37 s (10 atoms, 160 k-points, spin-polarised, light settings) on 4 vCPUs (AMD EPYC), summing to 3.2 min.", "r²SCAN single point (10 atoms, 490 k-points, spin-polarised): 10 s on 16 vCPUs (AMD EPYC).", "r²SCAN relaxation, 4 runs (5 atoms, 350 k-points, spin-polarised, 5 steps): 19 to 26 s each on 4 vCPUs (AMD EPYC), summing to 90 s.", "r²SCAN relaxation (10 atoms, 245 k-points, spin-polarised, 5 steps): 13 s on 16 vCPUs (AMD EPYC).", "r²SCAN single point with band energies (10 atoms, 490 k-points, bands at 123 k-points, spin-polarised): 26 s on 16 vCPUs (AMD EPYC).", "Together these used 32 vCPU-minutes."]}}